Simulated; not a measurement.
{"formula": "C14H12CoN4O5", "space_group": "C2/m", "property": "magnetic ground state among collinear orders", "method": {"name": "r²SCAN+rVV10", "program": "dft", "known_error": "On insulators without a U in our tests, it told rightly whether a magnet has a net moment or is an antiferromagnet in 124 of 135, missed measured ordered moments by 0.4 μB on average, and gave an order to 9 of 22 that really have none. Its competing phases and elements may have used any of our builds. Put on one zero, their energies agreed within 0.13 meV per atom in nine of ten, but about one magnetic run in fifty ended in another state."}, "notes": ["The moments are spins alone, and a site's is that within a sphere whose radius is about 0.4 of its atom's shortest bond.", "A label such as N4 counts that element's sites, in the structure's order.", "r²SCAN makes azides too stable beside N₂. So an azide can seem stable though the real one would release energy by giving off N₂.", "Without a U, the gap in r²SCAN+rVV10 of a compound with moments on an open d shell can be several times too narrow."], "caution": "Some of these results are doubtful; see the notes after them.", "values": {"magnetic_order": "ferromagnetic", "kind_of_order_is_decided_in_this_method": false, "net_moment_μB_per_formula_unit": 3.0, "magnetisation_T": 0.099, "site_moments_μB": {"Co": 2.53, "N4": 0.05}, "list_of_orders": [{"order": "spins opposed in none of the Co–Co pairs at 3.61 Å, none at 7.58 Å and all at 13.06 Å", "energy_meV_per_magnetic_atom": -0.1}, {"order": "spins opposed in none of the Co–Co pairs at 3.61 Å, all at 7.58 Å and none at 13.06 Å", "energy_meV_per_magnetic_atom": 0.0}, {"order": "parallel spins", "energy_meV_per_magnetic_atom": 0}, {"order": "spins opposed in none of the Co–Co pairs at 3.61 Å, all at 7.58 Å and all at 13.06 Å", "energy_meV_per_magnetic_atom": 0.0}, {"order": "spins opposed in all of the Co–Co pairs at 3.61 Å, all at 7.58 Å and all at 13.06 Å", "energy_meV_per_magnetic_atom": 19.1}]}, "structure": {"cell": {"a": 26.124, "b": 7.227, "c": 7.58, "beta": 97.69}, "sites": [["Co", "4e", 0.25, 0.25, 0], ["C", "4i", 0.0069, 0, 0.2586], ["C", "4i", 0.0625, 0, 0.3251], ["C", "4i", 0.0978, 0, 0.8913], ["C", "4i", 0.1533, 0, 0.9747], ["C", "4i", 0.2254, 0, 0.4657], ["C", "4i", 0.2383, 0, 0.6689], ["C", "8j", 0.0202, 0.1661, 0.778], ["C", "8j", 0.0717, 0.1664, 0.8514], ["C", "8j", 0.0907, 0.1649, 0.3542], ["C", "8j", 0.1433, 0.1617, 0.4002], ["O", "4i", 0.3668, 0, 0.8516], ["O", "8j", 0.1746, 0.1557, 1.0071], ["O", "8j", 0.2421, 0.1558, 0.7419], ["N", "4i", 0.1691, 0, 0.4201], ["N", "4i", 0.2818, 0, 0.0958], ["N", "4i", 0.3164, 0, 0.2173], ["N", "4i", 0.3493, 0, 0.3347], ["H", "8j", 0.001, 0.2978, 0.7517], ["H", "8j", 0.0732, 0.2998, 0.3353], ["H", "8j", 0.0918, 0.2962, 0.8795], ["H", "8j", 0.1495, 0.3939, 0.1005], ["H", "8j", 0.166, 0.2866, 0.4184], ["H", "8j", 0.2401, 0.1235, 0.4074]], "relaxed_in": "r²SCAN+rVV10", "starting_structure": "a measured one from the Crystallography Open Database"}, "ground_state": {"method": "r²SCAN+rVV10", "program": "dft", "energy_above_hull_meV_per_atom": 243}, "notes_on_the_results": {"notes": ["By their coarse meshes of k-points, the list's energies can be several meV off.", "Its volume ends 6% smaller than in the measured structure from which it began. The calculation leaves out thermal and zero-point expansion.", "The magnetic order is undecided, since the lowest states are too close to rank with confidence. One of them has opposed spins and no net moment, and the values are for another.", "No state is clearly lower than this one, of those found from 11 collinear starts. The list's distances and energies, per Co, are from rougher runs with fewer k-points, on the structure relaxed from parallel spins. With the full k-points, and relaxed only where that promised a gain, the best other state lies 0.1 meV per Co lower. That is so slight that parallel spins are shown by convention. The list leaves out further states, from +9.5 up."]}}